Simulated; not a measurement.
{"formula": "RbBa2PtO4", "space_group": "I4/mmm", "property": "band gap", "method": {"name": "HSE06, without phonons or spin–orbit coupling", "program": "dft", "known_error": "In our one test on a magnet of a 4d or 5d metal HSE06's gap was about 2 eV wider than the measured one, and in 44 magnetic insulators of 3d metals it missed by 0.7 eV on average."}, "notes": ["Whether the gap is direct is judged in the zone of the magnetic cell, which is twice as large as the crystal's primitive cell and folds its bands.", "Spin–orbit coupling, which is left out, may change this gap.", "The remaining notes are on the crystal's structure and ground state.", "The magnetic orders were compared without spin–orbit coupling, which is strong on Pt, and can change which is lowest.", "r²SCAN can choose the wrong magnetic order, or give one to a crystal that really has none."], "caution": "Some of these results are doubtful; see the notes after them.", "structure": {"cell": {"a": 6.409, "c": 7.131}, "sites": [["Rb", "2a", 0, 0, 0], ["Ba", "4d", 0, 0.5, 0.25], ["Pt", "2b", 0, 0, 0.5], ["O", "8h", 0.2826, 0.2826, 0]], "relaxed_in": "r²SCAN", "starting_structure": "a calculated one from the Alexandria database"}, "values": {"band_gap_eV": 1.52, "gap_type": "indirect", "least_direct_gap_eV": 1.63, "band_gap_with_spin_orbit_eV": null, "sizes_of_the_largest_moments_within_atomic_spheres_μB": {"Pt": 0.47}}, "ground_state": {"method": "r²SCAN", "program": "dft", "energy_above_hull_meV_per_atom": 41, "band_gap_eV": 0.32, "band_gap_with_spin_orbit_eV": 0.23, "magnetic_order": "antiferromagnetic"}, "notes_on_the_results": {"notes": ["HSE06 can hold up moments and open a false gap in a compound of a 4d or 5d metal that is really a metal, as many ruthenates and molybdates are.", "HSE06 with spin–orbit coupling isn't set up here for magnets. The change that the coupling makes in r²SCAN would leave a gap of 1.43 eV, but what it does to this partly filled shell there needn't hold in HSE06.", "The remaining notes are on the crystal's structure and ground state.", "Spin–orbit coupling takes the ground state's largest spin moment from 0.41 to 0.25 μB."]}, "run_times": {"this_property": ["HSE06 single point with band energies (16 atoms, 32 k-points, bands at 3 k-points, spin-polarised): 45 s on 16 vCPUs (Intel Xeon)."]}}